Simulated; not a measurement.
{"material": "amorphous SiO₂/largely crystalline HfO₂ with an oxide layer of 50% In and 50% Li", "family": "dipole layers between amorphous silica and largely crystalline hafnia", "design": {"dopant": "Li", "codopant": "In", "share": 50}, "added_cations_1e14_per_cm2": {"In": 3.63, "Li": 3.63}, "method": "Learned potentials made this structure. NEP89 quenched the two films, and PET-MAD relaxed them, and then, with every mass set to 25 u, melted the middle of the stack at 5000 K, held it at 3200 K for 4.5 ps, cooled it to 1400 K in 9 ps and then to 100 K, and relaxed it. r²SCAN at 500 eV (PAW, Γ point, dipole correction) then relaxed it for up to 12 steps, towards 0.12 eV/Å. Atoms tagged 0 stayed where the potentials put them, and those tagged 2 moved as one body. The undoped stacks' and crystalline oxides' values were calculated beforehand in the DFT code, with the same PAW files. A threshold shift is the vacuum step of a blank, which is the same stack with a layer of HfO₂, less this stack's.", "check_against_measurements": "This method missed its check: for six elements, differences between mean shifts were 0.32 V off, where 0.25 was allowed and predicting no change gives 0.44. That supports a large change's direction, and not its size. The other quantities are unchecked. No measured shift was compared for In. No measured shift was compared for Li.", "limits": "There is no silicon channel, gate metal or fixed charge, and the layer was put at the interface by hand. The potentials have no explicit long-range electrostatics. PET-MAD's energies favour large dipoles more than r²SCAN's do, so it probably exaggerates differences between layers. The slab's free faces can set its gap. The melt's height is fixed by an assumed volume for each oxide, which the added thickness mostly repeats.", "note": "This is one small glass. Its step scatters from glass to glass by 0.6 to 1.2 V, depending on the layer, so only the mean of many is a prediction. A state's shares are as the DFT code divides it among the atoms, and another division would give other shares.", "zero_of_the_shifts": "The blank only adds HfO₂ to HfO₂, which should shift nothing, yet its vacuum step lies 0.26 ± 0.05 V from that of the stack with no layer, for an unknown cause. So the zero of these shifts is unsure by about that much, and those from the blank were mostly more negative than the measured ones.", "threshold_shift_of_all_cells_V": {"mean": -0.662, "standard_error": 0.074, "cells": 127, "mean_from_the_stack_with_no_layer": -0.394}, "r2SCAN": {"vacuum_step_hafnia_less_silica_eV": -1.754, "slab_gap_eV": 3.489, "highest_filled_state_shares": {"O": 0.95, "Si": 0.03, "Hf": 0.0, "Li": 0.02, "In": 0.01}, "lowest_empty_state_shares": {"O": 0.56, "Si": 0.04, "Hf": 0.05, "Li": 0.02, "In": 0.33}, "threshold_shift_V": 0.464, "largest_force_left_eV_per_angstrom": 0.098, "dopants": {"In": {"effective_coordination_number": 4.74, "oxygen_bond_angstrom": 2.115, "share_of_its_oxygens_on_Si": 0.81, "share_of_its_oxygens_on_Hf": 0.31}, "Li": {"effective_coordination_number": 2.94, "oxygen_bond_angstrom": 1.909, "share_of_its_oxygens_on_Si": 0.83, "share_of_its_oxygens_on_Hf": 0.25}}, "Si_O_Si_bridges": 39, "oxygens_on_one_Si": 18, "O_O_bonds": 0}, "structure_from_the_learned_potentials": {"cell_angstrom": [10.5, 10.5, 28.0], "elements": "O O O Si O Si Si Si Si O O O Si O O Si O O Si O Si O O Si O Si O Si O Si O O O O O Si O O Si O Si O O O O O O Si O O O O O O O Si O Si Si Si Si O Si O O O O O Si O O O O Hf O Hf Hf O O O O O O O O O Hf Hf O O O Hf O Hf O O O O Hf O Hf O O O Hf O Hf Hf O O O O Hf Hf Hf O Hf Hf O Hf O O O Hf Hf Hf O O O Hf O Hf O O O O O O O O Hf O O O O O O O Li Li O O O In Li In Li In O In", "tags": "1010011110010111110000110000100011111101010100100001000111101011010101002212212212222111212111222221221121112122122111121111221212211121211112221111111111111111", "positions_angstrom": [[3.158, 5.298, 10.056], [8.64, 5.703, 7.588], [2.286, 9.847, 9.172], [5.654, 4.928, 6.778], [6.681, 10.021, 8.887], [5.902, 0.895, 9.174], [10.26, 2.452, 15.786], [1.559, 6.933, 14.471], [1.813, 4.915, 9.3], [6.353, 4.644, 8.224], [8.553, 8.902, 7.47], [1.775, 2.394, 12.354], [1.719, 0.686, 8.569], [8.032, 0.227, 12.011], [4.206, 6.846, 13.208], [8.66, 9.346, 11.299], [4.689, 0.459, 10.204], [9.855, 2.543, 11.393], [2.967, 1.622, 6.0], [2.766, 3.223, 5.689], [8.082, 9.222, 8.967], [2.188, 3.916, 8.057], [7.69, 8.298, 10.324], [0.942, 2.637, 10.982], [8.873, 7.211, 5.441], [7.969, 4.474, 8.435], [9.904, 9.843, 5.429], [2.728, 4.519, 6.642], [9.288, 5.096, 12.306], [0.227, 0.651, 5.97], [0.451, 7.987, 6.81], [4.494, 1.259, 5.506], [7.638, 2.962, 12.269], [9.286, 9.931, 9.864], [8.343, 4.372, 9.991], [2.715, 8.325, 9.456], [1.348, 1.63, 9.818], [5.243, 9.199, 12.324], [8.563, 2.838, 6.047], [2.769, 1.495, 14.824], [8.208, 5.837, 6.017], [6.867, 1.792, 10.129], [2.876, 1.287, 7.594], [5.655, 1.239, 12.468], [8.455, 3.114, 7.66], [5.592, 3.574, 5.913], [2.451, 8.223, 14.776], [9.53, 8.482, 6.256], [0.432, 0.506, 7.585], [6.58, 5.996, 5.97], [1.726, 0.815, 5.308], [1.634, 7.764, 10.542], [4.114, 5.325, 6.904], [0.811, 6.047, 8.596], [7.326, 1.817, 5.631], [5.308, 7.977, 13.51], [3.166, 0.261, 12.469], [2.123, 1.124, 13.388], [4.62, 0.122, 11.83], [1.43, 6.865, 7.344], [7.062, 1.552, 11.726], [1.761, 5.754, 6.193], [8.792, 3.831, 11.458], [0.92, 4.146, 10.417], [8.563, 4.352, 5.361], [1.352, 6.318, 12.958], [5.712, 1.647, 7.745], [4.131, 8.071, 10.167], [5.797, 2.002, 6.174], [5.116, 8.624, 14.997], [2.737, 7.598, 7.975], [9.898, 2.016, 5.666], [8.208, 3.281, 20.879], [9.682, 10.28, 22.264], [4.123, 10.348, 16.728], [9.683, 3.28, 22.264], [1.844, 8.53, 21.16], [6.828, 8.542, 19.001], [0.477, 5.028, 22.631], [2.957, 6.78, 20.876], [10.33, 2.905, 14.276], [5.678, 6.782, 20.682], [8.536, 1.531, 22.692], [3.285, 5.03, 22.69], [8.206, 6.783, 20.88], [8.796, 5.513, 15.245], [5.366, 3.292, 18.516], [3.545, 8.383, 16.441], [0.477, 8.531, 22.634], [9.368, 7.184, 17.528], [5.677, 10.28, 20.683], [5.378, 10.276, 18.538], [4.333, 5.066, 18.726], [0.493, 6.756, 18.551], [0.431, 3.279, 20.676], [5.725, 1.53, 22.639], [2.959, 3.28, 20.875], [8.537, 8.532, 22.692], [4.431, 3.279, 22.266], [4.316, 1.515, 18.571], [7.094, 1.531, 21.168], [3.284, 1.531, 22.689], [4.383, 6.521, 16.656], [1.408, 10.264, 16.806], [7.096, 5.031, 21.166], [6.739, 10.439, 16.982], [5.534, 6.732, 18.513], [0.413, 10.407, 18.597], [0.428, 10.279, 20.677], [6.886, 5.087, 18.99], [0.429, 6.781, 20.677], [8.538, 5.033, 22.691], [7.93, 8.568, 17.163], [7.092, 8.532, 21.169], [1.846, 5.028, 21.16], [1.672, 1.571, 18.928], [2.972, 5.201, 17.097], [2.882, 1.47, 16.897], [9.654, 4.985, 18.644], [4.428, 10.28, 22.267], [4.352, 8.473, 18.43], [6.869, 3.238, 17.157], [1.671, 4.92, 18.798], [8.189, 5.156, 17.225], [1.845, 1.531, 21.16], [9.682, 6.781, 22.263], [1.172, 8.598, 19.125], [5.726, 5.03, 22.636], [1.116, 2.711, 16.683], [4.429, 6.779, 22.266], [5.68, 3.279, 20.682], [8.062, 1.494, 17.5], [9.299, 3.309, 16.814], [1.727, 5.479, 15.294], [3.284, 8.53, 22.688], [6.902, 6.761, 16.987], [0.476, 1.531, 22.631], [6.806, 1.47, 19.085], [0.078, 7.56, 14.783], [9.579, 1.684, 18.824], [0.25, 3.286, 18.575], [2.956, 10.28, 20.876], [8.205, 10.281, 20.88], [5.724, 8.53, 22.641], [0.719, 0.314, 13.589], [3.803, 3.328, 16.918], [8.506, 9.006, 15.298], [9.5, 1.031, 15.872], [5.832, 8.114, 10.707], [0.224, 7.249, 11.572], [1.996, 7.073, 17.279], [9.127, 9.933, 17.961], [6.748, 7.357, 13.186], [10.445, 4.898, 14.006], [5.582, 10.359, 15.418], [0.07, 9.664, 15.19], [9.757, 1.452, 13.041], [3.116, 6.645, 11.557], [9.427, 8.452, 12.352], [8.537, 7.316, 14.046]]}, "structure_after_r2SCAN": {"cell_angstrom": [10.5, 10.5, 28.0], "elements": "O O O Si O Si Si Si Si O O O Si O O Si O O Si O Si O O Si O Si O Si O Si O O O O O Si O O Si O Si O O O O O O Si O O O O O O O Si O Si Si Si Si O Si O O O O O Si O O O O Hf O Hf Hf O O O O O O O O O Hf Hf O O O Hf O Hf O O O O Hf O Hf O O O Hf O Hf Hf O O O O Hf Hf Hf O Hf Hf O Hf O O O Hf Hf Hf O O O Hf O Hf O O O O O O O O Hf O O O O O O O Li Li O O O In Li In Li In O In", "tags": "1010011110010111110000110000100011111101010100100001000111101011010101002212212212222111212111222221221121112122122111121111221212211121211112221111111111111111", "positions_angstrom": [[3.163, 5.286, 10.067], [8.64, 5.703, 7.588], [2.317, 9.865, 9.174], [5.654, 4.928, 6.778], [6.681, 10.021, 8.887], [5.926, 0.916, 9.162], [10.346, 2.739, 15.651], [1.61, 7.185, 14.379], [1.821, 4.93, 9.288], [6.353, 4.644, 8.224], [8.553, 8.902, 7.47], [1.864, 2.552, 12.25], [1.719, 0.686, 8.569], [8.05, 0.283, 11.997], [4.209, 7.012, 13.206], [8.685, 9.427, 11.262], [4.687, 0.544, 10.172], [9.87, 2.579, 11.377], [2.967, 1.622, 6.0], [2.766, 3.223, 5.689], [8.082, 9.222, 8.967], [2.188, 3.916, 8.057], [7.729, 8.317, 10.333], [0.942, 2.688, 10.928], [8.873, 7.211, 5.441], [7.969, 4.474, 8.435], [9.904, 9.843, 5.429], [2.728, 4.519, 6.642], [9.32, 5.185, 12.215], [0.227, 0.651, 5.97], [0.451, 7.987, 6.81], [4.494, 1.259, 5.506], [7.674, 3.015, 12.265], [9.274, 9.997, 9.822], [8.331, 4.381, 9.983], [2.744, 8.342, 9.431], [1.333, 1.636, 9.806], [5.254, 9.294, 12.212], [8.563, 2.838, 6.047], [2.808, 1.763, 14.712], [8.208, 5.837, 6.017], [6.905, 1.81, 10.106], [2.876, 1.287, 7.594], [5.683, 1.322, 12.451], [8.455, 3.114, 7.66], [5.592, 3.574, 5.913], [2.469, 8.511, 14.635], [9.53, 8.482, 6.256], [0.432, 0.506, 7.585], [6.58, 5.996, 5.97], [1.726, 0.815, 5.308], [1.675, 7.773, 10.503], [4.114, 5.325, 6.904], [0.811, 6.047, 8.596], [7.326, 1.817, 5.631], [5.319, 8.15, 13.458], [3.2, 0.375, 12.452], [2.173, 1.316, 13.302], [4.636, 0.232, 11.788], [1.43, 6.865, 7.344], [7.092, 1.614, 11.704], [1.761, 5.754, 6.193], [8.823, 3.884, 11.441], [0.879, 4.184, 10.363], [8.563, 4.352, 5.361], [1.381, 6.514, 12.888], [5.712, 1.647, 7.745], [4.167, 8.064, 10.118], [5.797, 2.002, 6.174], [5.123, 8.93, 14.88], [2.737, 7.598, 7.975], [9.898, 2.016, 5.666], [8.243, 3.656, 20.703], [9.717, 10.655, 22.088], [4.21, 10.718, 16.573], [9.719, 3.655, 22.088], [1.88, 8.905, 20.985], [6.867, 8.913, 18.825], [0.513, 5.403, 22.455], [2.993, 7.155, 20.7], [10.415, 3.147, 14.132], [5.714, 7.157, 20.506], [8.572, 1.906, 22.516], [3.32, 5.405, 22.514], [8.241, 7.158, 20.704], [8.852, 5.774, 15.114], [5.425, 3.654, 18.348], [3.552, 8.766, 16.306], [0.512, 8.906, 22.458], [9.432, 7.564, 17.372], [5.713, 10.655, 20.507], [5.445, 10.642, 18.357], [4.391, 5.428, 18.585], [0.539, 7.114, 18.383], [0.466, 3.654, 20.5], [5.761, 1.904, 22.463], [2.995, 3.655, 20.7], [8.572, 8.907, 22.517], [4.467, 3.654, 22.09], [4.375, 1.877, 18.432], [7.13, 1.906, 20.992], [3.319, 1.906, 22.513], [4.42, 6.894, 16.523], [1.521, 10.532, 16.674], [7.132, 5.406, 20.99], [6.81, 10.797, 16.792], [5.581, 7.098, 18.333], [0.468, 10.755, 18.431], [0.464, 10.654, 20.501], [6.93, 5.445, 18.826], [0.464, 7.156, 20.501], [8.573, 5.408, 22.515], [7.988, 8.919, 17.014], [7.128, 8.906, 20.993], [1.882, 5.403, 20.985], [1.73, 1.922, 18.76], [3.038, 5.551, 16.966], [2.962, 1.825, 16.77], [9.706, 5.333, 18.443], [4.464, 10.654, 22.091], [4.403, 8.841, 18.271], [6.94, 3.6, 16.995], [1.718, 5.272, 18.644], [8.22, 5.46, 17.059], [1.881, 1.905, 20.984], [9.717, 7.156, 22.088], [1.221, 8.956, 18.958], [5.761, 5.404, 22.46], [1.19, 3.031, 16.54], [4.464, 7.154, 22.09], [5.716, 3.654, 20.506], [8.138, 1.828, 17.342], [9.364, 3.606, 16.647], [1.809, 5.742, 15.21], [3.319, 8.905, 22.512], [6.967, 7.104, 16.818], [0.512, 1.906, 22.456], [6.863, 1.835, 18.906], [0.128, 7.781, 14.72], [9.639, 2.039, 18.678], [0.3, 3.639, 18.406], [2.992, 10.655, 20.7], [8.241, 10.656, 20.704], [5.76, 8.905, 22.465], [0.761, 0.523, 13.488], [3.888, 3.682, 16.766], [8.576, 9.328, 15.148], [9.621, 1.305, 15.768], [5.859, 8.178, 10.666], [0.231, 7.309, 11.471], [2.044, 7.421, 17.13], [9.168, 10.285, 17.841], [6.762, 7.522, 13.184], [10.498, 5.14, 13.892], [5.637, 10.684, 15.233], [0.167, 9.886, 15.095], [9.746, 1.6, 13.05], [3.172, 6.676, 11.528], [9.51, 8.559, 12.29], [8.578, 7.572, 13.99]]}, "run_times": ["melt and quench of 2 cells with the learned potential PET-MAD, 64 runs (160 atoms): 4,083 to 8,524 s each on 4 vCPUs (AMD EPYC).", "r²SCAN relaxation, 127 runs (160 atoms): 105 to 904 s each on 16 vCPUs (AMD EPYC, Intel Xeon).", "HSE06 single point, 4 runs (160 atoms): 442 to 1,433 s each on 16 vCPUs (AMD EPYC, Intel Xeon)."]}